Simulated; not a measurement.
{"formula": "K4CeSm3S8", "space_group": "R-3m", "property": "band gap", "method": {"name": "HSE06, without phonons or spin–orbit coupling", "program": "our DFT code", "known_error": "We have no test on such magnets, and in our tests on 44 magnetic insulators of 3d metals HSE06 missed the measured gap by 0.7 eV on average."}, "notes": ["Whether the gap is direct is left open, since the calculated cell is nearly 4 copies of a smaller one, whose bands it folds together.", "Real 4f levels can lie within the gap, and absorb light below it.", "The remaining notes are on the crystal's structure and ground state.", "Sm is calculated as trivalent, with its 4f electrons held in the core, so their moment and levels are left out. Its PAW file is pslibrary's, regenerated with an added f projector that was set by agreement with VASP.", "r²SCAN leaves the 4f electron of trivalent Ce at the Fermi level, which can make an insulator a metal. A partly filled 4f shell has several states in r²SCAN, and a calculation can end in one that is up to 0.1 eV per atom above the lowest. Sm's empty 4f level may really lie below the conduction band, and narrow the gap.", "r²SCAN+rVV10 can choose the wrong magnetic order, or give one to a crystal that really has none."], "caution": "The crystal's structure or ground state is in some doubt; see the notes after the results.", "structure": {"cell": {"a": 8.274, "c": 21.824}, "sites": [["K", "3a", 0, 0, 0], ["K", "9e", 0.5, 0, 0], ["Ce", "3b", 0, 0, 0.5], ["Sm", "9d", 0.5, 0, 0.5], ["S", "6c", 0, 0, 0.236], ["S", "18h", 0.1646, 0.8354, 0.097]], "relaxed_in": "r²SCAN+rVV10", "starting_structure": "a calculated one from the Alexandria database"}, "values": {"band_gap_eV": 2.82, "gap_type": null, "least_direct_gap_eV": null}, "ground_state": {"method": "r²SCAN+rVV10", "program": "our DFT code", "energy_above_hull_meV_per_atom": 1, "band_gap_eV": 0.66, "magnetic_order_without_the_4f_moments_of_Sm": "ferromagnetic", "kind_of_order_is_decided_in_this_method": false}, "notes_on_the_results": {"notes": ["The remaining notes are on the crystal's structure and ground state.", "The magnetic order is undecided, since the lowest states are too close to rank with confidence. The spins lie 8.3 Å or more apart and hardly couple, so they would be paramagnetic at all but the lowest temperatures."]}, "run_times": {"this_property": ["Our DFT code, HSE06 single point with band energies (16 atoms, 16 k-points, bands at 3 k-points, spin-polarised): 96 s on 16 vCPUs (AMD EPYC)."]}}